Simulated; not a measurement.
{"formula": "BaPd2Sn2", "space_group": "P2_1/m", "property": "relaxed structure and formation energy", "method": {"name": "r²SCAN", "program": "dft", "known_error": "On alloys and other crystals with few anions or none in our tests, it missed measured formation enthalpies by 0.05 eV per atom and volumes by 1.5% on average. Its competing phases and elements may have used any of our builds. Put on one zero, their energies agreed within 0.13 meV per atom in nine of ten, but about one magnetic run in fifty ended in another state."}, "notes": ["The values with spin–orbit coupling rest on a further run, with no atom moved. All the others leave it out.", "The hull is built from a list of measured and predicted phases of these elements, in the same method. Most of those were relaxed by a learned potential and then loosely by DFT, which in a few left the potential's cell as it was.", "In our tests the cohesive energies of 22 transition metals missed by 0.4 eV per atom on average, and a compound carries its elements' errors in proportion.", "The states at the Fermi level are averaged over about 0.1 eV.", "A label such as Pd1 counts that element's sites, in the structure's order.", "The formation energy is relative to bcc Ba, fcc Pd (ferromagnetic in r²SCAN, unlike the real metal; the moments lower that metal by about 10 meV per Pd atom) and grey Sn.", "Our list of phases has no other structure of this formula, so none was compared.", "r²SCAN puts grey tin, the reference for Sn, about 0.1 eV per atom too far below white tin, the metal (against the real difference in Mehl et al., arXiv:2010.07168). So a metal's formation energy can be about 0.1 eV too high for each Sn atom, as our fit to measured intermetallics also finds, with a wide scatter. That changes its energy above the hull only where elemental Sn is a competing phase."], "structure": {"cell": {"a": 4.843, "b": 4.776, "c": 10.611, "beta": 92.14}, "sites": [["Ba", "2e", 0.2352, 0.25, 0.2467], ["Pd", "2e", 0.264, 0.25, 0.6287], ["Pd", "2e", 0.8056, 0.25, 0.0028], ["Sn", "2e", 0.2922, 0.25, 0.8896], ["Sn", "2e", 0.7535, 0.25, 0.5003]], "relaxed_in": "r²SCAN", "before_relaxation": {"source": "a calculated one from the Open Quantum Materials Database", "space_group": "P2_1/m", "cell": {"a": 4.881, "b": 4.777, "c": 10.668, "beta": 92.19}, "sites": [["Ba", "2e", 0.2347, 0.25, 0.2468], ["Pd", "2e", 0.2647, 0.25, 0.6299], ["Pd", "2e", 0.8076, 0.25, 0.0016], ["Sn", "2e", 0.2954, 0.25, 0.8885], ["Sn", "2e", 0.7539, 0.25, 0.5008]]}}, "values": {"formation_energy_eV_per_atom": -0.751, "energy_above_hull_meV_per_atom": 0, "cohesive_energy_eV_per_atom": 4.1, "band_gap_eV": 0.0, "states_at_fermi_level_per_eV_per_atom": 0.49, "unenhanced_sommerfeld_coefficient_mJ_per_K2_per_mol_of_atoms": 1.16, "density_g_per_cm3": 7.96, "volume_Å3_per_atom": 24.52, "magnetic_order": "none", "formation_energy_with_spin_orbit_eV_per_atom": -0.748, "band_gap_with_spin_orbit_eV": 0.0, "states_at_fermi_level_with_spin_orbit_per_eV_per_atom": 0.5, "dimensions_of_bonding": 3, "is_polar": false, "nearest_neighbours_Å": {"Pd–Sn": 2.68, "Ba–Pd": 3.26}, "neighbours": {"Ba": "8 Pd at 3.26 to 3.85 Å and 9 Sn at 3.59 to 3.81 Å", "Pd1": "5 Sn (2 at 2.75, 1 at 2.77 and 2 at 2.78 Å) and 4 Ba (2 at 3.62 and 2 at 3.68 Å)", "Pd2": "4 Sn (1 at 2.68, 2 at 2.70 and 1 at 2.72 Å), 2 Pd at 3.04 Å and 4 Ba (1 at 3.26, 2 at 3.57 and 1 at 3.85 Å) [2 more Pd at 3.80 Å]", "Sn1": "5 Pd at 2.68 to 2.77 Å and 5 Ba (2 at 3.64, 2 at 3.75 and 1 at 3.81 Å)", "Sn2": "4 Pd (2 at 2.75 and 2 at 2.78 Å), 4 Sn (2 at 3.38 and 2 at 3.42 Å) and 4 Ba (2 at 3.59, 1 at 3.61 and 1 at 3.63 Å)"}, "lowest_mixture_of_other_formulas": [{"formula": "Ba2Pd5Sn4", "space_group": "Cmce", "share_of_atoms": 0.733, "formation_energy_eV_per_atom": -0.713, "structure_is_by_analogy": true}, {"formula": "BaPdSn2", "space_group": "Cmcm", "share_of_atoms": 0.267, "formation_energy_eV_per_atom": -0.748, "structure_is_by_analogy": true}], "energy_above_that_mixture_meV_per_atom": -29}, "notes_on_the_results": {"notes": ["DFT reaches this structure both by itself and after a learned potential has taken the relaxation's first steps. No distortion of lower symmetry was looked for, except any that an order of spins or orbitals brings, so the crystal may be unstable against one.", "The relaxed crystal is itself among the listed phases, one from OQMD.", "No lower state came from starting with parallel spins."]}, "run_times": {"relaxation_and_ground_state": ["The learned potential PET-MAD, first guess at the structure, which DFT may not use (10 atoms): 19 s on 4 vCPUs (AMD EPYC).", "r²SCAN single point, 3 runs (10 atoms): from 16 s (128 k-points, light settings) to 22 s (40 k-points, spin-polarised) on 4 vCPUs (Intel Xeon), summing to 57 s.", "r²SCAN single point, 3 runs (10 atoms): from 10 s (128 k-points, spin-polarised, light settings) to 14 s (360 k-points) on 16 vCPUs (Intel Xeon), summing to 36 s.", "r²SCAN relaxation, 2 runs (10 atoms): 6 s (60 k-points, 4 steps) and 12 s (168 k-points, 8 steps) on 16 vCPUs.", "r²SCAN single point with band energies (10 atoms, 196 k-points, bands at 280 k-points): 27 s on 16 vCPUs (Intel Xeon).", "r²SCAN single point with density of states (10 atoms, 72 k-points, 576-point k-mesh for the density of states): 31 s on 16 vCPUs (Intel Xeon).", "r²SCAN+SOC single point with density of states (10 atoms, 72 k-points, 576-point k-mesh for the density of states): 97 s on 16 vCPUs (Intel Xeon).", "Together these used 61 vCPU-minutes."]}}